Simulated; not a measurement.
{"formula": "BiIn2SbTe4", "space_group": "P2/m", "property": "Seebeck coefficient against doping and temperature", "of": {"carriers": "electrons"}, "method": {"name": "Boltzmann equation at a constant relaxation time, on r²SCAN's bands with spin–orbit coupling and without rVV10", "program": "The DFT code and BoltzTraP2 26.3.1", "known_error": "In our tests on six undoped semimetals at 300 K, it had the wrong sign in four, and missed the measured coefficients by 9 to 177 μV/K. In later tests with the DFT code on ScAs and WSi₂, whose bands overlap by over 1 eV, it had the right signs, and missed their small coefficients by up to 7 μV/K. In our tests on 18 doped crystals with gaps under 1 eV in r²SCAN, it missed 76 measured coefficients by 24 μV/K in the median, and nine in ten by under 100."}, "notes": ["BoltzTraP2 interpolated the bands from 827 k-points that symmetry leaves distinct, and misses further points near the edges by about 17 meV.", "Each mass is that of one parabolic band with as many electrons and the same conductivity or Seebeck coefficient. Those are of the electrons alone, and count the undoped crystal's own among them.", "The values without an axis are for grains of all orientations side by side. In so low a symmetry the axes are the conductivity's principal ones, which are found anew at each doping and temperature.", "While one sign of carrier conducts, the coefficient depends on how the relaxation time changes with energy, and not on its length. The second set of values has scattering in proportion to the density of states, which in doped crystals missed measurements by more, nearly always falling short, and sometimes had the wrong sign. Among undoped semimetals it had the measured sign in CoSi, NbP, NbAs, TaAs and ScAs, but on r²SCAN's bands not in Fe₂VAl.", "Doping only moves the Fermi level in the static crystal's bands, which is crude at 10²¹ per cm³. Phonon drag and polarons are left out, and whether the crystal can be so doped or so heated isn't calculated."], "caution": "Some of these results are doubtful; see the notes after them.", "structure": {"cell": {"a": 7.767, "b": 4.486, "c": 7.802, "beta": 109.41}, "sites": [["Bi", "1a", 0, 0, 0], ["In", "1f", 0, 0.5, 0.5], ["In", "1g", 0.5, 0, 0.5], ["Sb", "1e", 0.5, 0.5, 0], ["Te", "2m", 0.2565, 0, 0.7588], ["Te", "2n", 0.252, 0.5, 0.2438]], "relaxed_in": "r²SCAN+rVV10", "starting_structure": "a calculated one from the Alexandria database"}, "values": {"seebeck_coefficient_microvolt_per_K": null}, "ground_state": {"method": "r²SCAN+rVV10", "program": "dft", "energy_above_hull_meV_per_atom": 84, "magnetic_order": "none"}, "notes_on_the_results": {"notes": ["The interpolation misses further points near the edges by about 17 meV, which is more than our check allows. So the figures are only a guide, and aren't counted as this crystal's values.", "The undoped crystal's own electrons and holes change the coefficient by 10 μV/K or more up to 10²⁰ per cm³ at 300 K, up to 10²⁰ at 600 K and up to 10²¹ at 900 K, and the second set's often at heavier doping and lower temperature too. Those values, of which some even have their sign reversed, hang on the overlap, and on giving electrons and holes the same relaxation time. r²SCAN can close a real gap.", "The bands have an overlap of 0.07 eV, against an overlap of 0.18 eV without spin–orbit coupling. A narrow gap or an overlap can change much with the method, and these results with it.", "Within 0.3 eV of their bottom, the conduction bands have minima at a point near k = (0.15, 0, −0.12) (2 valleys), at a point near k = (0.37, 0.38, −0.5) (4 valleys, 0.07 eV higher), at a point near k = (0.21, 0.2, 0.4) (4 valleys, 0.09 eV higher), at a point near k = (0.42, 0.19, 0.19) (4 valleys, 0.15 eV higher) and further off at other points. Here k is in the reciprocal axes of the conventional cell. Valleys with a barrier of under 15 meV between them count as one.", "If the real crystal has a gap, even HSE06 may leave it too narrow or closed, since the structure was relaxed without one, which can move the bonds that set it.", "The undoped values hang on the overlap, and the coefficient above all on the assumption that electrons and holes have the same relaxation time.", "The highest power factor is sought among the dopings of 10¹⁷ to 10²¹ per cm³ that give the coefficient the carriers' own sign, and leave the Fermi level within 0.5 eV of the overlap. At 600 and 900 K it is still rising at one of those limits. At 300 K its coefficient is under 100 μV/K in size, so the carriers' own conduction of heat would leave a poor thermoelectric.", "The remaining notes are on the crystal's structure and ground state.", "The ground state's bands, in r²SCAN+rVV10, touch or overlap only slightly, and that functional can close a real gap.", "Spin–orbit coupling takes the ground state's density of states at the Fermi level from 0.04 to 0.09 per eV per atom."]}, "run_times": {"this_property": ["r²SCAN single point (8 atoms, 36 k-points): 13 s on 4 vCPUs (Intel Xeon).", "r²SCAN single point (8 atoms, 336 k-points): 12 s on 16 vCPUs (Intel Xeon).", "r²SCAN single point with band energies (8 atoms, 168 k-points, bands at 265 k-points): 16 s on 16 vCPUs (Intel Xeon).", "r²SCAN single point with band energies, 2 runs (8 atoms, 168 k-points): 31 s (bands at 10 k-points) and 52 s (bands at 42 k-points) on 4 vCPUs (Intel Xeon).", "r²SCAN+SOC single point with band energies, 4 runs (8 atoms, 224 k-points): from 49 s (bands at 46 k-points) to 2.0 min (bands at 263 k-points) on 16 vCPUs (Intel Xeon), summing to 6.6 min.", "BoltzTraP2, band interpolation and Boltzmann transport (8 atoms, 8 bands, 827 irreducible k-points): 27 s on 4 vCPUs (AMD EPYC).", "BoltzTraP2, band interpolation and search for valleys (8 atoms, 8 bands, 827 irreducible k-points): 22 s on 4 vCPUs (AMD EPYC).", "Together these used 2.0 vCPU-hours."]}}